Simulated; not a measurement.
{"step": "Ta(NH2)F5* → Ta(NH2)F4* + F*", "face": "ε-TaN(10-11)", "about": "Part of a network of reactions for the thermal atomic layer deposition of TaN on itself. The slab was cut from the crystal at rev-vdW-DF2's lattice (a = 5.210, c = 2.913 Å), and is 9.2 Å thick, with its lowest 58% of atoms held and N outermost. In rev-vdW-DF2 it had the lowest surface energy of 12 endings with the film's own formula, of 4 low-index faces that aren't polar, each in its smallest cell. In rev-vdW-DF2's tests of this slab with Cl, CO and an adatom, a finer k-mesh than the energies' moved an energy of adsorption by up to 0.02 eV (0.7%), a wider cell (where the site was the same) by 0.006 eV (0.3%), and more held layers by 0.03 eV (1.1%), where the percentages are of those energies' mean size. Vibrations are taken on a rigid slab, so by the reduced mass the stretch of a bond to one of its N, other than H's, can be a quarter or more too low. The film is taken to be this form of the crystal, though it may grow in another, or be amorphous.", "method": "Plane-wave PAW DFT in our DFT code. rev-vdW-DF2 made the structures and vibrations, from starts that learned potentials proposed, and r²SCAN+rVV10, optB88-vdW and RPBE are single points on those structures. optB88-vdW is close kin to rev-vdW-DF2, so their agreement shows little, and RPBE has no dispersion, so it binds large fragments too weakly. A star marks what is adsorbed. Each fragment is alone in its cell on a clean face, where a film that grows is crowded and rough. Energies are electronic, with no zero-point energy unless they say so. The slab is Ta48N48, with its lowest 56 atoms held, in a cell of 1.12 nm² by 25 Å, with a dipole correction. Its k-mesh is 2×2 shifted for structures and 3×3 shifted for energies, which are extrapolated from a Gaussian smearing of 0.2 eV. Each energy had a search for lower electronic states. rev-vdW-DF2's also tested for a magnet, and the other methods have spin only where it found one. Wavenumbers are with the slab held still, so by the reduced mass the stretch of a bond to one of its atoms is too low, by up to about half where that atom is much the lighter. Reactants and products are each at their lowest found, and apart, from runs that aren't among those timed here. Atoms count as bonded within 1.22 times the sum of their covalent radii plus 0.1 Å, and hollows of different stacking aren't told apart.", "search": "The learned potential PET-MAD began 18 scans and 40 guesses with the bonds half made, and refined the lowest, which it also tried at 24 other places. Another learned potential climbed from 32 copies of the lowest tops. A second search began from a low pose of Ta(NH2)F5* that DFT had relaxed, and DFT also tried pulling that apart. DFT tried 5 of the lowest paths, and a lower one may exist. Moves between sites and conformers are taken to be faster than the step. One calculator jumped between all these structures, which is the likely cause of any warning on its trajectory's energy.", "known_errors": ["Against 15 barriers of small molecules on Ru, Rh, Ir and NiAl, derived from measurements (three are those of functionals that match molecular beams, one of them RPBE), the mean absolute error was 0.41 eV (46% of the mean size) in rev-vdW-DF2, 0.50 (55%) in r²SCAN+rVV10, 0.35 (39%) in optB88-vdW and 0.16 (18%) in RPBE. On average rev-vdW-DF2 put the 7 from the gas 0.56 eV (77%) too low, the 5 splittings on the surface 0.29 eV (31%) too low and the 3 recombinations 0.28 eV (22%) too high. In rev-vdW-DF2, 29 differences between them of over 0.2 eV (0.87 on average) were 58% off, and 86% had the right sign. So rev-vdW-DF2 missed our pass mark (0.2 eV and 25%, with differences under 50% off and 85% right in sign). RPBE met it. Trends between faces are barely tested. No measured case had a halogen, a precursor or a large ligand, or was on Mo or a silicide.", "In all 26 whole reactions that were checked against tabulated enthalpies (of metal halides, carbonyls and RuO₄), all four methods put the way from the gaseous precursor to the film too far uphill, by a mean 1.6 to 1.9 eV a molecule (47% to 57% of the mean size). Their spread doesn't show this error, and how it's shared among the steps is unknown.", "A random 162 steps were searched again on PET-MAD alone, about three times as hard and from another seed. In rev-vdW-DF2 its top was over 0.1 eV lower (about 14% of a typical barrier) in 24, and that much higher in 11. Only 10 of the lower ones were converged saddles that lead to the products, and those were at most 0.5 eV lower.", "As a test of the program alone, VASP made r²SCAN+rVV10 single points on the same structures for 1099 steps of smaller fragments without spin. Its barriers differed from our DFT code's by a mean 0.004 eV (0.6% of their mean size), and by at most 0.03."], "outcome": "The top is a saddle that was converged on DFT's forces, with a negative curvature along its mode. DFT relaxations from its two sides gave the structures before and after it. Those could stop at 0.05 eV/Å, so either may be a shelf and no true minimum. The Ta–F distance is already 2.80 Å in the minimum before this saddle, as such a bond is stretched in the reactant too.", "top_above_the_reactants_eV": {"rev-vdW-DF2": 0.08, "r²SCAN+rVV10": 0.12, "optB88-vdW": 0.07, "RPBE": -0.01, "range": "0.13 eV, of values near zero (0.05 eV without RPBE)"}, "reaction_energy_eV": {"rev-vdW-DF2": -1.53, "r²SCAN+rVV10": -1.45, "optB88-vdW": -1.56, "RPBE": -2.04, "range": "0.59 eV, 36% of their mean size (0.11 eV without RPBE)", "signs": "agree"}, "rates": {"about": "By transition-state theory, at kT/h over the highest in free energy of the top and the two sides, with no tunnelling, diffusion or count of equivalent paths. Where two fragments meet, a constant is per site, and is to be multiplied by both coverages. The adsorbate's atoms vibrate harmonically on a rigid slab, with imaginary modes and those under 50 cm⁻¹ raised to that, which understates the entropy of what is loosely bound.", "°C": [200, 300, 400], "forward": {"rev-vdW-DF2_zero_point_change_to_the_top_eV": -0.02, "rev-vdW-DF2_prefactor_over_the_top_at_300_°C_per_s": "6.3e+12", "log10_rate_constant_per_s": {"rev-vdW-DF2": [12.1, 12.3, 12.4], "r²SCAN+rVV10": [11.7, 11.9, 12.1], "optB88-vdW": [12.2, 12.4, 12.4], "RPBE": [13.0, 13.1, 13.0], "range": [1.3, 1.2, 0.9], "range_without_RPBE": [0.5, 0.5, 0.3]}}, "backward": {"rev-vdW-DF2_zero_point_change_to_the_top_eV": 0.01, "rev-vdW-DF2_prefactor_over_the_top_at_300_°C_per_s": "1.6e+12", "log10_rate_constant_per_s": {"rev-vdW-DF2": [-5.0, -2.0, 0.1], "r²SCAN+rVV10": [-4.7, -1.7, 0.3], "optB88-vdW": [-5.2, -2.2, -0.1], "RPBE": [-9.6, -5.8, -3.1], "range": [4.9, 4.1, 3.4], "range_without_RPBE": [0.5, 0.5, 0.4]}}}, "in_rev-vdW-DF2": {"apart": {"Ta(NH2)F5*": "Ta to 2 N and 4 Ta; F to 1 Ta; F to 2 Ta (×2); N to 1 Ta", "Ta(NH2)F4*": "Ta to 1 N and 4 Ta; F to 1 Ta (×2); N to 1 Ta", "F*": "F to 1 Ta"}, "along_the_path": {"before": {"eV_against_the_top_on_the_structures_mesh": -0.07, "parting_Ta1–F6_Å": 2.8, "bonded": "Ta to 2 N and 4 Ta; F to 1 Ta; F to 2 Ta (×2); N to 1 Ta"}, "top": {"eV_against_the_top_on_the_structures_mesh": 0.0, "parting_Ta1–F6_Å": 3.14, "bonded": "Ta to 2 N and 4 Ta; F to 1 Ta; F to 2 Ta (×2); N to 1 Ta"}, "after": {"eV_against_the_top_on_the_structures_mesh": -0.84, "parting_Ta1–F6_Å": 4.11, "bonded": "Ta to 2 N and 4 Ta; F to 1 Ta (×2); F to 2 Ta; N to 1 Ta"}}, "at_the_top": {"bonds_to_the_slab_Å": {"Ta1–N(s)": [2.08, 2.37], "Ta1–Ta(s)": [3.13, 3.27, 3.37, 3.63], "F2–Ta(s)": [2.27], "F3–Ta(s)": [2.11, 2.45], "F6–Ta(s)": [1.99, 2.57], "N7–Ta(s)": [2.19]}, "own_bonds_Å": {"Ta1–F2": 2.05, "Ta1–F3": 2.24, "Ta1–F4": 1.87, "Ta1–F5": 1.9, "Ta1–N7": 2.17, "N7–H8": 1.03, "N7–H9": 1.02}, "bader_charge_e": -1.13, "bader_charges_e": {"Ta1": 2.79, "F2": -0.72, "F3": -0.76, "F4": -0.61, "F5": -0.64, "F6": -0.73, "N7": -1.23, "H8": 0.38, "H9": 0.39}, "work_function_eV": {"clean": 4.28, "with_it": 4.74}, "d_band_centre_of_the_bonded_atoms_when_clean_eV": 0.92, "largest_move_of_a_slab_atom_Å": 0.22, "wavenumbers_cm-1": "133i 59 92 103 115 132 180 181 212 244 278 307 319 347 410 432 445 502 509 582 647 654 791 808 1498 3356 3453", "structure_Å": "Ta1 0.00 0.00 1.43; F2 0.09 2.05 1.33; F3 1.46 -1.55 0.71; F4 -1.36 0.51 2.61; F5 0.33 -1.24 2.83; F6 -2.70 1.42 0.72; N7 2.09 0.54 1.66; H8 2.59 -0.10 2.27; H9 2.26 1.50 1.97; Ta(s) -1.56 0.27 -1.27; Ta(s) 0.38 -2.42 -0.89; Ta(s) 0.40 2.86 -0.77; N(s) 0.50 0.77 -0.76; Ta(s) 2.67 0.25 -0.44; N(s) -1.10 -1.26 0.20; Ta(s) -2.82 2.97 -0.52"}}, "doubts": ["Some of these results are doubtful; see the notes after them."], "notes_on_the_results": {"doubts": ["Ta(NH2)F5* is 0.27 eV higher in rev-vdW-DF2 in the lowest pose found with no bond past the usual limit."]}, "run_times": ["a search for a fragment's poses with the learned potential PET-MAD (105 atoms): 1,053 s on 16 vCPUs (AMD EPYC).", "a search for a step's saddles with the learned potential PET-MAD, 2 runs (105 atoms): 1,018 to 1,058 s each on 16 vCPUs (AMD EPYC, Intel Xeon).", "rev-vdW-DF2 search for a saddle and its ends in our DFT code, with the learned potential PET-MAD choosing the steps, 4 runs (105 atoms): 804 to 1,245 s each on 16 vCPUs (AMD EPYC, Intel Xeon).", "rev-vdW-DF2 relaxation of a slab in our DFT code (96 atoms): 72 s on 16 vCPUs (AMD EPYC).", "rev-vdW-DF2 single point on a slab in our DFT code, with a search for lower electronic states, 3 runs (96 to 105 atoms): 51 to 1,621 s each on 16 vCPUs (Intel Xeon).", "r²SCAN+rVV10 single point on a slab in our DFT code, with a search for lower electronic states, 2 runs (96 to 105 atoms): 285 to 514 s each on 16 vCPUs (AMD EPYC, Intel Xeon).", "optB88-vdW single point on a slab in our DFT code, with a search for lower electronic states, 2 runs (96 to 105 atoms): 78 to 120 s each on 16 vCPUs (AMD EPYC).", "RPBE single point on a slab in our DFT code, with a search for lower electronic states, 2 runs (96 to 105 atoms): 119 to 153 s each on 16 vCPUs (Intel Xeon).", "searches for saddles and their ends with a learned potential, and not DFT (105 atoms): 48 s on one shared H100.", "rev-vdW-DF2 force constants of an adsorbate by finite differences in our DFT code, 2 runs (105 atoms): 603 to 1,766 s each on 16 vCPUs (AMD EPYC, Intel Xeon)."]}